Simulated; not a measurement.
{"formula": "ZnCoP2O7", "space_group": "P-1", "property": "band gap and magnetic moments under pressure", "method": {"name": "r²SCAN+U (U = 2.3 eV on Co), from cells of slightly less and more volume with the shape and atoms relaxed, at 0 K", "program": "dft", "known_error": "In our tests of r²SCAN on nine mostly stiff crystals without moments, the gap's dE/d ln V was on average 1.0 eV from the measured one and its dE/dP 7 meV per GPa, though a soft crystal's error per GPa can be many times that, and those tests say nothing of a magnet's slopes."}, "notes": ["The remaining notes are on the crystal's structure and ground state.", "In our tests on oxides, the gap in r²SCAN with a U missed measured ones by 0.5 eV on average, and was about as often too wide as too narrow.", "r²SCAN+U can choose the wrong magnetic order, or give one to a crystal that really has none."], "caution": "Some of these results are doubtful; see the notes after them.", "structure": {"cell": {"a": 6.155, "b": 6.373, "c": 6.713, "alpha": 67.73, "beta": 78.72, "gamma": 81.14}, "sites": [["Zn", "2i", 0.0589, 0.2218, 0.2842], ["Co", "2i", 0.3471, 0.4009, 0.7302], ["P", "2i", 0.1485, 0.709, 0.2688], ["P", "2i", 0.41, 0.8584, 0.8263], ["O", "2i", -0.0085, 0.5783, 0.2172], ["O", "2i", 0.0298, 0.8687, 0.3853], ["O", "2i", 0.2751, 0.7176, 0.762], ["O", "2i", 0.2596, 0.8805, 0.046], ["O", "2i", 0.3263, 0.5426, 0.386], ["O", "2i", 0.366, 0.2669, 0.1043], ["O", "2i", 0.4241, 0.1006, 0.678]], "relaxed_in": "r²SCAN+U (U = 2.3 eV on Co)", "starting_structure": "a calculated one from the Materials Project"}, "values": {"gap_slope_with_pressure_meV_per_GPa": 16.2, "gap_slope_with_log_volume_eV": -1.09, "least_direct_gap_slope_with_log_volume_eV": -0.54, "log_moment_slope_with_log_volume": -0.01, "hydrostatic_bulk_modulus_GPa": 66.9}, "ground_state": {"method": "r²SCAN+U", "program": "dft", "energy_above_hull_meV_per_atom": 18, "band_gap_eV": 3.67, "magnetic_order": "antiferromagnetic"}, "notes_on_the_results": {"notes": ["With 2% less and more volume (steps of 0.02 in ln V), and the shape and atoms relaxed, in the same magnetic order, the pressure changes by +1.50 and −1.18 GPa, which is a bulk modulus of 66.9 GPa. Each 1% of volume changes a by 0.16%, b by 0.11% and c by 0.65%, and the angles too.", "The r²SCAN+U gap changes by +21 meV when squeezed and by −22 meV when stretched, so dE/d ln V is −1.09 eV and dE/dP is 16.2 meV per GPa.", "The least direct gap changes by +8 meV when squeezed and by −14 meV when stretched, so its dE/d ln V is −0.54 eV and its dE/dP is 8.1 meV per GPa. The two sides differ, so that slope is rough.", "The integral of the spin density's size, which is 0.27 μB per atom, changes by +0.01% when squeezed and by −0.01% when stretched, so d ln m/d ln V is −0.01.", "A slope of under 1 eV in the volume is within the method's error, so even its sign is unsure.", "The remaining notes are on the crystal's structure and ground state.", "The crystal lies 18 meV per atom above another structure of this formula, one from the Materials Project in space group P2_1/c."]}, "run_times": {"this_property": ["r²SCAN+U relaxation in a fixed cell, 9 runs (44 atoms, 96 k-points, spin-polarised): from 65 s (3 steps) to 5.9 min (6 steps) on 16 vCPUs, summing to 31 min.", "r²SCAN+U single point with band energies, 3 runs (44 atoms, 96 k-points, bands at 81 k-points, spin-polarised): 81 s to 4.0 min each on 16 vCPUs, summing to 7.0 min.", "Together these used 10 vCPU-hours."]}}